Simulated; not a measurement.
{"formula": "Nb6MoRh", "space_group": "Pm-3", "property": "relaxed structure and formation energy", "method": {"name": "r²SCAN", "program": "dft", "known_error": "On alloys and other crystals with few anions or none in our tests, it missed measured formation enthalpies by 0.05 eV per atom and volumes by 1.5% on average. Its competing phases and elements may have used any of our builds. Put on one zero, their energies agreed within 0.13 meV per atom in nine of ten, but about one magnetic run in fifty ended in another state."}, "notes": ["A learned potential took the relaxation's first steps, and DFT finished it. No distortion of lower symmetry was looked for, except any that an order of spins or orbitals brings, so the crystal may be unstable against one.", "The hull is built from a list of measured and predicted phases of these elements, in the same method. Most of those were relaxed by a learned potential and then loosely by DFT, which in a few left the potential's cell as it was.", "In our tests the cohesive energies of 22 transition metals missed by 0.4 eV per atom on average, and a compound carries its elements' errors in proportion.", "The states at the Fermi level are averaged over about 0.1 eV.", "The formation energy is relative to bcc Nb, bcc Mo and fcc Rh.", "Our list of phases has no other structure of this formula, so none was compared."], "values": {"formation_energy_eV_per_atom": -0.143, "energy_above_hull_meV_per_atom": 57, "cohesive_energy_eV_per_atom": 6.35, "band_gap_eV": 0.0, "states_at_fermi_level_per_eV_per_atom": 0.81, "unenhanced_sommerfeld_coefficient_mJ_per_K2_per_mol_of_atoms": 1.9, "density_g_per_cm3": 9.04, "volume_Å3_per_atom": 17.36, "magnetic_order": "none", "dimensions_of_bonding": 3, "is_polar": false, "nearest_neighbours_Å": {"Nb–Nb": 2.59, "Nb–Mo": 2.89, "Nb–Rh": 2.9}, "neighbours": {"Nb": "10 Nb (2 at 2.59 and 8 at 3.17 Å), 2 Mo at 2.89 Å and 2 Rh at 2.90 Å", "Mo": "12 Nb at 2.89 Å [icosahedron]", "Rh": "12 Nb at 2.90 Å [icosahedron]"}, "lowest_mixture_of_other_formulas": [{"formula": "Nb3Rh", "space_group": "Pm-3n", "share_of_atoms": 0.35, "formation_energy_eV_per_atom": -0.315, "structure_is_from": "the Materials Project"}, {"formula": "Nb8Rh", "space_group": "I4/mmm", "share_of_atoms": 0.338, "formation_energy_eV_per_atom": -0.157, "structure_is_from": "OQMD"}, {"formula": "Nb3Mo2", "space_group": "I4/mmm", "share_of_atoms": 0.312, "formation_energy_eV_per_atom": -0.117, "structure_is_from": "Alexandria"}], "energy_above_that_mixture_meV_per_atom": 57}, "structure": {"cell": {"a": 5.179}, "sites": [["Nb", "6f", 0.2496, 0, 0.5], ["Mo", "1a", 0, 0, 0], ["Rh", "1b", 0.5, 0.5, 0.5]], "relaxed_in": "r²SCAN", "before_relaxation": {"source": "a calculated one from the Alexandria database", "space_group": "Pm-3", "cell": {"a": 5.209}, "sites": [["Nb", "6f", 0.2497, 0, 0.5], ["Mo", "1a", 0, 0, 0], ["Rh", "1b", 0.5, 0.5, 0.5]]}}, "notes_on_the_results": {"notes": ["No lower state came from starting with parallel or opposed spins."]}, "run_times": {"relaxation_and_ground_state": ["The learned potential PET-MAD, first guess at the structure, which DFT may not use (8 atoms): 13 s on 4 vCPUs (AMD EPYC).", "r²SCAN single point, 13 runs: from 4 s (8 atoms, 256 k-points, light settings) to 16 s (8 atoms, 250 k-points, spin-polarised, light settings) on 4 vCPUs (Intel Xeon), summing to 1.9 min.", "r²SCAN single point, 3 runs (16 atoms, spin-polarised, light settings): from 13 s (5×5×5 k-mesh) to 30 s (128 k-points) on 16 vCPUs, summing to 61 s.", "r²SCAN relaxation (8 atoms, 250 k-points, 5 steps): 20 s on 4 vCPUs (Intel Xeon).", "r²SCAN single point with band energies (8 atoms, 432 k-points, bands at 100 k-points): 24 s on 4 vCPUs (Intel Xeon).", "Together these used 28 vCPU-minutes."]}}